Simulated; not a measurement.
{"material": "amorphous Nb₂O₅", "defect": "Si in place of Nb", "method": "These results are calculated by density functional theory, in the hybrid HSE06 unless a key names another functional. The film is modelled by 6 periodic cells, with no surface, which were chosen from 8 for a low energy and a wide gap. First the learned potential PET-MAD-S 1.6 quenched them from the melt at about 60 K/ps, with springs to keep hot anions from pairing. r²SCAN then aged each by keeping whichever of over 100 local disturbances lowered it, and r²SCAN+rVV10 relaxed it to zero stress. Plain r²SCAN then relaxed its atoms once more. Each site is a random Nb atom of a cell. The film only relaxes about the defect, and isn't melted or annealed with it, so an impurity that was there during growth may be bonded otherwise. Our plane-wave PAW DFT code relaxed each charge at fixed volume and spin, first in r²SCAN (500 eV) from distorted starts and from the neighbouring charges' structures, and then in HSE06 (450 eV) from the best of those, at Γ. Spin–orbit coupling and zero-point motion are left out. Charged cells have Kumagai and Oba's correction, and vertical levels that of Gake et al., both in our own code, with the film's dielectric constants from perturbation theory in r²SCAN, at Γ in one to three of its cells.", "known_error": "In our tests, mostly on vacancies, H and main-group guests in oxides and nitrides, a site's thermodynamic level in HSE06 moved by 0.05 eV in VASP at the same structures (root mean square), by 0.2 in a cell four times as large, and by 0.2 with 60% more starts, which moved a mean of six sites by 0.1. Most hardly moved, and a few by 1 eV or more. Those starts moved HSE06's vertical levels by 0.4 eV, and formation energies in both HSE06 and r²SCAN by 0.2, apart from two sites in Si₃N₄. Where we compared them, HSE06's gaps of such cells lay from about 1.5 eV under measured ones (SiO₂ and AlN) to about 1 over (Nb₂O₅), so whether a level near an edge is in a real film's gap isn't settled.", "check_against_measurements": "In HSE06, eleven vertical levels in amorphous oxides were 0.9 eV from measured absorption, photoemission and detrapping energies (root mean square), which misses our bar of 0.6, though an absorption also has the attraction that these leave out. The error in a change was 1.2 eV, against 2.1 for predicting none. HSE06's thermodynamic levels in two silicate glasses failed against redox potentials in melts: under 80% of pairs were in order, and changes were worse than predicting none. A melt compensates each charge and these cells don't, and the errors follow the defect's charge, by about 1 eV for each unit.", "warnings": ["Some of these results are doubtful; see the notes after them."], "definitions": "A level is the Fermi level at which two relaxed charges are equal in energy, whatever barrier lies between them. A vertical level keeps the atoms of its first charge, and has no attraction between electron and hole. Each method's edges are its own highest filled and lowest empty levels of the same cell with nothing added. They can be tail states, and they and the film's own traps can lie on the miscoordinated atoms that a fast quench leaves. U is the level at which a charge gains an electron less that at which it loses one. It is given only at sites where every carrier is on or beside the defect, and the spin on the Si changes in both steps with no bond between anions made or broken, so its mean needn't be the difference of the mean levels. A carrier counts as spread if under about half of it lies in a sphere of 15 atoms' volume. So small a cell can't hold a shallow, hydrogen-like state. A state with no unpaired electron is spin-restricted. Each method has its own state of each charge, which is the lowest that it found, except that one with a spread carrier has to be 0.7 eV lower to count, and one with a carrier trapped elsewhere 0.5 eV. Charges that weren't tried can be lower, as the film itself can trap further carriers. A bond is any contact within 0.45 Å of the covalent radii's sum that no third atom bridges at over 80°. Formation energies have the Fermi level at the method's own valence edge, and exchange atoms with Si and bcc Nb. They leave out what the glass itself gained, where undoing the defect shows a gain. If the Si held all the change, its formal valence would be the charge plus 5. An atom's spin or share is that in its Voronoi cell.", "charges_tried": ["0", "−1", "−2", "−3"], "site": "2 of 6", "place_angstrom": [3.59, 5.12, 7.64], "bonds_of_the_Nb_that_was_there_in_r2scan": "O at 1.84, O at 1.90, O at 1.98, O at 1.99, O at 2.15, O at 2.19 Å", "the_host_cells_atoms_by_number_of_bonds_in_r2scan": {"Nb": {"4": 1, "5": 5, "6": 20, "7": 4}, "O": {"2": 50, "3": 23, "4": 2}}, "structure_before_relaxing_made_from_the_r2scan_host": {"lattice_angstrom": [[11.391, -0.51, 0.042], [-0.488, 11.584, 0.526], [0.043, 0.534, 10.915]], "positions_angstrom": {"Nb1": [5.26, 10.96, 2.83], "Nb2": [8.76, 9.0, 11.28], "Nb3": [1.95, 8.01, 8.81], "Nb4": [6.69, 5.4, 1.23], "Nb5": [4.83, 7.76, 6.17], "Nb6": [0.37, 0.76, 4.22], "Nb7": [-0.12, 10.13, 8.88], "Nb8": [10.24, 8.6, 3.94], "Nb9": [6.65, 6.08, 8.39], "Nb10": [3.52, 9.68, 0.13], "Nb11": [10.43, 5.07, 1.25], "Nb12": [1.67, 3.04, 1.54], "Nb13": [6.79, 10.19, 5.58], "Nb14": [8.67, 8.37, 7.57], "Nb15": [6.38, 10.34, 8.86], "Nb16": [2.92, 10.44, 4.98], "Nb17": [6.58, 2.56, 7.84], "Nb18": [9.64, 4.57, 8.52], "Nb19": [7.45, 6.84, 4.54], "Nb20": [3.63, 2.32, 9.85], "Nb21": [2.87, 5.06, 4.37], "Nb22": [8.82, 2.01, 4.93], "Nb23": [0.56, 8.46, 0.79], "Nb24": [5.5, 2.83, 3.35], "Nb25": [8.36, 11.47, 2.32], "Nb26": [11.1, 1.34, 9.71], "Nb27": [10.67, 5.27, 5.07], "Nb28": [3.33, 1.75, 6.16], "Nb29": [3.07, 6.44, 1.17], "O30": [2.12, 3.67, 3.23], "O31": [10.57, 5.36, 3.07], "O32": [6.5, 6.59, 6.31], "O33": [5.41, 2.52, 9.53], "O34": [3.23, 4.17, 9.18], "O35": [8.13, 2.49, 6.68], "O36": [4.93, 9.71, 1.4], "O37": [3.04, 1.72, 8.12], "O38": [1.25, 2.47, 10.36], "O39": [4.11, 1.92, 4.41], "O40": [6.8, 0.62, 8.24], "O41": [-0.38, 12.03, 8.93], "O42": [7.72, 4.2, 8.6], "O43": [3.11, 11.46, 6.59], "O44": [9.39, 8.85, 9.34], "O45": [6.4, 5.88, 10.19], "O46": [10.06, 7.05, 0.84], "O47": [3.05, 3.86, 6.32], "O48": [1.02, 10.76, 4.89], "O49": [2.6, 4.69, 0.88], "O50": [3.16, 7.76, 10.23], "O51": [10.87, 7.31, 5.12], "O52": [7.07, 10.4, 3.59], "O53": [5.46, 1.19, 2.3], "O54": [9.95, 3.49, 4.77], "O55": [3.2, 8.7, 5.53], "O56": [7.1, 2.83, 4.18], "O57": [0.13, 9.07, 2.55], "O58": [0.27, 8.11, 9.55], "O59": [9.91, 10.48, 4.14], "O60": [1.52, 9.55, 7.83], "O61": [5.31, 2.24, 6.65], "O62": [1.63, 9.46, -0.65], "O63": [8.53, 4.79, 1.21], "O64": [10.33, 0.9, 5.34], "O65": [8.23, 8.64, 5.63], "O66": [2.51, 8.48, 1.42], "O67": [8.92, 9.64, 1.8], "O68": [7.43, 10.2, 10.33], "O69": [8.78, 7.67, 3.35], "O70": [0.76, 1.55, 2.6], "O71": [7.28, 0.09, 0.97], "O72": [0.87, 6.56, 0.96], "O73": [1.09, 5.4, 5.1], "O74": [6.99, 8.11, 8.61], "O75": [4.61, 4.4, 3.96], "O76": [5.0, 10.75, 4.81], "O77": [10.25, 2.72, 8.81], "O78": [8.63, 6.44, 7.97], "O79": [8.7, 5.75, 5.27], "O80": [7.81, 10.2, 7.48], "O81": [2.1, 6.42, 7.87], "O82": [5.89, 3.76, 1.67], "O83": [7.66, 0.34, 5.22], "O84": [1.57, 1.62, 5.44], "O85": [11.38, 3.4, 1.16], "O86": [4.6, 9.93, 9.5], "O87": [5.85, 8.23, 4.63], "O88": [6.75, 5.88, 3.15], "O89": [10.29, 5.29, 10.01], "O90": [3.28, 10.69, 3.16], "O91": [3.26, 12.01, 11.03], "O92": [10.66, 4.99, 7.04], "O93": [3.22, 2.21, 0.83], "O94": [5.49, 4.56, 7.73], "O95": [4.72, 6.9, 8.0], "O96": [9.01, 1.27, 3.03], "O97": [2.77, 6.39, 3.11], "O98": [7.49, 7.8, 11.74], "O99": [4.89, 6.36, 1.27], "O100": [3.78, 6.2, 5.74], "O101": [10.0, 0.47, 0.26], "O102": [10.79, 9.83, 10.94], "O103": [10.41, 9.2, 7.25], "O104": [5.49, 9.49, 6.96], "Si105": [3.59, 5.12, 7.64]}}, "gap_in_hse06_ev": 4.24, "gap_in_r2scan_ev": 3.14, "levels": [{"charges": "0/−1", "above_valence_edge_in_hse06_ev": 1.27, "below_conduction_edge_in_hse06_ev": 2.97, "above_valence_edge_in_r2scan_ev": 0.44, "notes_on_hse06": ["Here a carrier lies mainly on the film's atoms beyond the defect's first neighbours at charge 0, in a trap that the film has anyway or that the defect made."]}, {"charges": "−1/−2", "above_valence_edge_in_hse06_ev": 3.91, "below_conduction_edge_in_hse06_ev": 0.33, "above_valence_edge_in_r2scan_ev": 3.11, "notes_on_hse06": ["Here a carrier lies mainly on the film's atoms beyond the defect's first neighbours at charge −2, in a trap that the film has anyway or that the defect made."]}, {"charges": "−2/−3", "above_valence_edge_in_hse06_ev": 4.04, "below_conduction_edge_in_hse06_ev": 0.2, "above_valence_edge_in_r2scan_ev": 3.36, "notes_on_hse06": ["Here a carrier lies mainly on the film's atoms beyond the defect's first neighbours at charge −2 and −3, in a trap that the film has anyway or that the defect made."]}], "states_in_hse06": [{"charge": "0", "unpaired_electrons": 1, "carriers": "some trapped elsewhere in the film", "lowest_of_the_charges_tried_at_fermi_levels": "below 1.27 eV", "formation_energy_in_r2scan_ev": 2.14, "bonds_of_the_added_Si": "O at 1.62, O at 1.65, O at 1.65, O at 1.65 Å", "atoms_with_most_spin": [{"atom": "O39", "spin": 0.62, "from_the_added_atom_angstrom": 4.5, "bonds": "Nb at 1.99, Nb at 2.10 Å"}, {"atom": "O75", "spin": 0.38, "from_the_added_atom_angstrom": 4.0, "bonds": "Nb at 1.93, Nb at 2.01 Å"}], "other_minima": [{"uncorrected_energy_over_this_in_hse06_ev": 0.25, "unpaired_electrons": 1}, {"uncorrected_energy_over_this_in_hse06_ev": 0.37, "unpaired_electrons": 1}, {"uncorrected_energy_over_this_in_hse06_ev": 0.57, "unpaired_electrons": 1, "carriers": "on or beside the defect"}, {"uncorrected_energy_over_this_in_hse06_ev": 0.59, "unpaired_electrons": 1}], "unpaired_electrons_tried_in_either_method": [1], "starts": {"HSE06": 6, "r²SCAN": 11}, "largest_force_ev_per_angstrom": 0.017, "relaxed_positions_of_atoms_that_moved_over_0.15_angstrom": {"Nb1": [5.39, 11.08, 2.76], "Nb3": [2.16, 7.83, 8.65], "Nb5": [4.64, 7.87, 6.09], "Nb7": [-0.08, 9.95, 8.83], "Nb8": [10.17, 8.56, 3.77], "Nb12": [1.63, 3.13, 1.66], "Nb15": [6.35, 10.18, 8.84], "Nb16": [3.04, 10.61, 4.79], "Nb17": [6.58, 2.37, 7.93], "Nb18": [9.49, 4.5, 8.48], "Nb19": [7.31, 6.9, 4.58], "Nb21": [2.74, 5.12, 4.54], "Nb24": [5.64, 2.95, 3.3], "Nb26": [11.03, 1.21, 9.54], "Nb27": [10.51, 5.25, 5.08], "Nb28": [3.27, 1.88, 6.27], "O30": [2.02, 3.73, 3.33], "O32": [6.29, 6.68, 6.35], "O34": [3.01, 4.03, 9.17], "O38": [1.24, 2.2, 10.03], "O39": [4.15, 2.22, 4.39], "O40": [6.72, 0.47, 8.19], "O41": [-0.51, 11.85, 8.83], "O42": [7.46, 4.19, 8.4], "O43": [3.28, 11.73, 6.36], "O47": [2.99, 3.99, 6.5], "O48": [1.15, 10.91, 4.9], "O50": [3.02, 7.55, 10.23], "O51": [10.79, 7.29, 4.93], "O53": [5.56, 1.33, 2.34], "O55": [3.27, 8.84, 5.1], "O58": [0.41, 8.15, 9.61], "O59": [10.03, 10.41, 4.19], "O61": [5.32, 2.51, 6.74], "O69": [8.62, 7.66, 3.36], "O74": [6.75, 8.02, 8.61], "O75": [4.52, 4.28, 4.13], "O76": [5.1, 10.83, 4.67], "O81": [2.09, 6.1, 7.93], "O86": [4.64, 9.87, 9.65], "O87": [5.91, 8.37, 4.62], "O89": [10.1, 5.18, 9.98], "O90": [3.32, 10.99, 3.03], "O93": [3.03, 2.18, 0.79], "O94": [4.77, 5.46, 8.05], "O95": [3.8, 8.12, 7.74], "O100": [3.69, 6.34, 5.68], "O103": [10.41, 8.9, 7.22], "O104": [5.54, 9.66, 6.86], "Si105": [3.23, 4.92, 7.84]}}, {"charge": "−1", "unpaired_electrons": 0, "lowest_of_the_charges_tried_at_fermi_levels": "above 1.27 eV and below 3.91 eV", "formation_energy_in_r2scan_ev": 2.57, "correction_included_in_hse06_ev": 0.22, "bonds_of_the_added_Si": "O at 1.61, O at 1.63, O at 1.64, O at 1.64 Å", "other_minima": [{"uncorrected_energy_over_this_in_hse06_ev": 0.08, "unpaired_electrons": 0}], "unpaired_electrons_tried_in_either_method": [0], "starts": {"HSE06": 3, "r²SCAN": 12}, "largest_force_ev_per_angstrom": 0.025, "relaxed_positions_of_atoms_that_moved_over_0.15_angstrom": {"Nb1": [5.57, 11.05, 2.66], "Nb3": [2.2, 7.88, 8.8], "Nb4": [6.66, 5.42, 1.46], "Nb5": [4.61, 8.03, 6.11], "Nb6": [0.5, 0.88, 4.17], "Nb7": [-0.26, 9.75, 8.74], "Nb8": [10.08, 8.65, 3.64], "Nb9": [6.39, 6.19, 8.72], "Nb10": [3.52, 9.77, 0.28], "Nb12": [1.68, 3.3, 1.67], "Nb13": [6.94, 10.18, 5.54], "Nb14": [8.65, 7.96, 7.33], "Nb15": [6.28, 10.12, 8.81], "Nb16": [3.17, 10.91, 4.69], "Nb17": [6.59, 2.3, 7.88], "Nb18": [9.43, 4.37, 8.57], "Nb19": [7.36, 7.06, 4.62], "Nb20": [3.47, 2.32, 9.85], "Nb21": [2.87, 5.02, 4.68], "Nb24": [5.44, 2.64, 3.38], "Nb25": [8.62, 11.47, 2.33], "Nb26": [11.03, 1.02, 9.46], "Nb27": [10.59, 5.44, 5.17], "Nb29": [3.14, 6.54, 1.46], "O30": [1.97, 3.84, 3.41], "O32": [6.5, 7.11, 6.56], "O33": [5.28, 2.47, 9.4], "O34": [2.99, 4.05, 9.24], "O36": [5.1, 9.72, 1.42], "O38": [1.27, 1.99, 9.83], "O39": [4.1, 1.49, 4.22], "O40": [6.83, 0.43, 8.15], "O41": [-0.65, 11.66, 8.69], "O42": [7.47, 3.89, 8.6], "O44": [9.26, 8.42, 9.21], "O45": [6.37, 5.63, 10.46], "O47": [2.96, 4.09, 6.55], "O48": [1.27, 11.02, 4.75], "O49": [2.75, 4.75, 1.07], "O50": [3.12, 7.6, 10.34], "O51": [10.89, 7.39, 4.72], "O52": [7.29, 10.46, 3.51], "O53": [5.63, 1.29, 2.07], "O54": [9.64, 3.77, 4.85], "O55": [3.41, 9.1, 5.12], "O56": [7.04, 2.57, 4.19], "O57": [0.08, 9.14, 2.35], "O58": [0.41, 8.05, 9.65], "O59": [10.08, 10.57, 3.96], "O60": [1.37, 9.42, 7.87], "O61": [5.3, 2.46, 6.64], "O62": [1.75, 9.45, -0.53], "O63": [8.48, 4.78, 1.43], "O64": [10.5, 1.15, 5.24], "O65": [8.4, 8.83, 5.36], "O67": [9.0, 9.49, 1.78], "O68": [7.51, 10.08, 10.2], "O69": [8.66, 7.51, 3.29], "O71": [7.54, 0.1, 0.91], "O72": [0.92, 6.56, 1.14], "O73": [0.95, 5.54, 5.24], "O74": [6.3, 7.96, 8.99], "O75": [4.41, 4.08, 4.25], "O76": [5.26, 10.97, 4.62], "O77": [10.14, 2.53, 8.77], "O78": [8.29, 6.22, 8.27], "O79": [8.79, 6.4, 5.77], "O80": [7.79, 9.67, 7.52], "O81": [2.12, 6.16, 8.04], "O82": [5.74, 3.87, 1.92], "O83": [8.07, 0.21, 5.3], "O84": [1.69, 1.76, 5.44], "O86": [4.6, 10.01, 9.67], "O87": [5.97, 8.4, 4.57], "O88": [6.73, 5.81, 3.45], "O89": [10.04, 5.05, 10.07], "O90": [3.49, 10.93, 2.9], "O92": [10.43, 4.99, 7.15], "O93": [2.91, 2.21, 0.76], "O94": [4.76, 5.46, 8.04], "O95": [3.75, 8.22, 7.74], "O97": [2.84, 6.32, 3.29], "O99": [4.96, 6.52, 1.46], "O100": [3.86, 6.44, 5.63], "O101": [10.2, 0.28, 0.22], "O102": [10.72, 9.63, 10.75], "O103": [10.38, 8.52, 7.09], "O104": [5.53, 9.81, 6.88], "Si105": [3.21, 4.94, 7.92]}}, {"charge": "−2", "unpaired_electrons": 1, "carriers": "some trapped elsewhere in the film", "lowest_of_the_charges_tried_at_fermi_levels": "above 3.91 eV and below 4.04 eV", "formation_energy_in_r2scan_ev": 5.68, "correction_included_in_hse06_ev": 0.48, "bonds_of_the_added_Si": "O at 1.61, O at 1.63, O at 1.64, O at 1.64 Å", "atoms_with_most_spin": [{"atom": "Nb15", "spin": 0.6, "from_the_added_atom_angstrom": 6.0, "bonds": "O at 1.88, O at 1.96, O at 2.00, O at 2.09, O at 2.13, O at 2.14 Å"}, {"atom": "Nb17", "spin": 0.12, "from_the_added_atom_angstrom": 4.3, "bonds": "O at 1.82, O at 1.83, O at 1.99, O at 2.02, O at 2.03 Å"}], "other_minima": [{"uncorrected_energy_over_this_in_hse06_ev": 0.08, "unpaired_electrons": 1}], "unpaired_electrons_tried_in_either_method": [1], "starts": {"HSE06": 4, "r²SCAN": 13}, "largest_force_ev_per_angstrom": 0.018, "relaxed_positions_of_atoms_that_moved_over_0.15_angstrom": {"Nb1": [5.58, 11.03, 2.65], "Nb2": [8.76, 8.92, 11.15], "Nb3": [2.21, 7.87, 8.78], "Nb4": [6.65, 5.41, 1.43], "Nb5": [4.61, 8.03, 6.09], "Nb6": [0.5, 0.88, 4.18], "Nb7": [-0.25, 9.75, 8.74], "Nb8": [10.06, 8.64, 3.64], "Nb9": [6.39, 6.17, 8.7], "Nb10": [3.5, 9.81, 0.28], "Nb12": [1.67, 3.31, 1.67], "Nb13": [6.94, 10.17, 5.55], "Nb14": [8.68, 7.96, 7.31], "Nb15": [6.27, 10.06, 8.84], "Nb16": [3.17, 10.91, 4.67], "Nb17": [6.57, 2.26, 7.9], "Nb18": [9.41, 4.35, 8.57], "Nb19": [7.35, 7.03, 4.61], "Nb20": [3.45, 2.33, 9.85], "Nb21": [2.87, 5.01, 4.69], "Nb24": [5.44, 2.63, 3.37], "Nb25": [8.63, 11.45, 2.35], "Nb26": [11.02, 1.0, 9.47], "Nb27": [10.59, 5.42, 5.16], "Nb29": [3.13, 6.54, 1.46], "O30": [1.96, 3.84, 3.42], "O32": [6.48, 7.07, 6.55], "O33": [5.23, 2.53, 9.4], "O34": [2.92, 4.06, 9.23], "O36": [5.11, 9.71, 1.41], "O38": [1.25, 1.97, 9.84], "O39": [4.09, 1.47, 4.21], "O40": [6.82, 0.47, 8.19], "O41": [-0.65, 11.66, 8.68], "O42": [7.49, 3.87, 8.61], "O44": [9.28, 8.4, 9.19], "O45": [6.38, 5.61, 10.46], "O47": [2.95, 4.09, 6.54], "O48": [1.27, 11.01, 4.73], "O49": [2.73, 4.75, 1.08], "O50": [3.11, 7.57, 10.33], "O51": [10.88, 7.38, 4.71], "O52": [7.29, 10.45, 3.51], "O53": [5.63, 1.28, 2.06], "O54": [9.66, 3.75, 4.83], "O55": [3.4, 9.09, 5.1], "O56": [7.04, 2.56, 4.19], "O57": [0.08, 9.13, 2.35], "O58": [0.42, 8.05, 9.64], "O59": [10.07, 10.57, 3.95], "O60": [1.39, 9.44, 7.88], "O61": [5.28, 2.4, 6.63], "O62": [1.72, 9.49, -0.49], "O63": [8.47, 4.77, 1.43], "O64": [10.49, 1.13, 5.25], "O65": [8.42, 8.81, 5.34], "O67": [9.0, 9.46, 1.8], "O68": [7.56, 10.1, 10.2], "O69": [8.65, 7.47, 3.27], "O70": [0.79, 1.69, 2.61], "O71": [7.55, 0.09, 0.92], "O72": [0.91, 6.55, 1.13], "O73": [0.95, 5.54, 5.23], "O74": [6.27, 7.93, 9.01], "O75": [4.4, 4.06, 4.25], "O76": [5.26, 10.96, 4.6], "O77": [10.14, 2.52, 8.78], "O78": [8.29, 6.22, 8.26], "O79": [8.79, 6.39, 5.76], "O80": [7.8, 9.64, 7.48], "O81": [2.11, 6.17, 8.0], "O82": [5.73, 3.86, 1.92], "O83": [8.05, 0.2, 5.3], "O84": [1.69, 1.75, 5.42], "O86": [4.49, 10.06, 9.65], "O87": [5.97, 8.39, 4.56], "O88": [6.72, 5.79, 3.45], "O89": [10.03, 5.04, 10.06], "O90": [3.47, 10.91, 2.88], "O91": [3.32, 12.12, 11.13], "O92": [10.42, 4.97, 7.13], "O93": [2.9, 2.22, 0.77], "O94": [4.75, 5.44, 8.05], "O95": [3.76, 8.2, 7.73], "O96": [9.14, 1.3, 2.96], "O97": [2.84, 6.31, 3.29], "O99": [4.96, 6.51, 1.45], "O100": [3.86, 6.42, 5.62], "O101": [10.19, 0.26, 0.23], "O102": [10.7, 9.62, 10.75], "O103": [10.41, 8.54, 7.08], "O104": [5.53, 9.78, 6.85], "Si105": [3.19, 4.94, 7.91]}}, {"charge": "−3", "unpaired_electrons": 0, "carriers": "some trapped elsewhere in the film", "lowest_of_the_charges_tried_at_fermi_levels": "above 4.04 eV", "formation_energy_in_r2scan_ev": 9.04, "correction_included_in_hse06_ev": 0.87, "bonds_of_the_added_Si": "O at 1.61, O at 1.63, O at 1.64, O at 1.64 Å", "trapped_pairs": [{"what": "a pair of electrons", "mainly_on": [{"atom": "Nb14", "share": 0.3, "from_the_added_atom_angstrom": 5.9, "bonds": "O at 1.98, O at 1.99, O at 2.05, O at 2.15, O at 2.18, O at 2.23, O at 2.25 Å"}, {"atom": "Nb15", "share": 0.22, "from_the_added_atom_angstrom": 6.1, "bonds": "O at 1.85, O at 2.01, O at 2.03, O at 2.05, O at 2.08, O at 2.17 Å"}]}], "other_minima": [{"uncorrected_energy_over_this_in_hse06_ev": 0.13, "unpaired_electrons": 2, "carriers": "some away from the defect"}, {"uncorrected_energy_over_this_in_hse06_ev": 0.19, "unpaired_electrons": 2, "carriers": "some away from the defect"}, {"uncorrected_energy_over_this_in_hse06_ev": 0.61, "unpaired_electrons": 0, "carriers": "some spread over the cell"}], "unpaired_electrons_tried_in_either_method": [0, 2], "starts": {"HSE06": 4, "r²SCAN": 22}, "largest_force_ev_per_angstrom": 0.04, "relaxed_positions_of_atoms_that_moved_over_0.15_angstrom": {"Nb1": [5.53, 11.06, 2.66], "Nb3": [2.19, 7.89, 8.7], "Nb4": [6.69, 5.47, 1.43], "Nb5": [4.53, 8.13, 5.99], "Nb7": [-0.34, 9.71, 8.64], "Nb8": [10.19, 8.59, 3.69], "Nb9": [6.5, 6.11, 8.63], "Nb12": [1.66, 3.24, 1.71], "Nb13": [6.93, 10.21, 5.52], "Nb14": [8.15, 8.25, 7.63], "Nb15": [6.48, 10.05, 8.83], "Nb16": [3.13, 11.03, 4.66], "Nb17": [6.57, 2.27, 7.91], "Nb18": [9.42, 4.39, 8.55], "Nb19": [7.38, 6.99, 4.67], "Nb20": [3.43, 2.33, 9.83], "Nb21": [2.87, 5.1, 4.65], "Nb23": [0.63, 8.34, 0.61], "Nb25": [8.6, 11.45, 2.3], "Nb26": [11.0, 1.02, 9.43], "Nb27": [10.59, 5.31, 5.19], "Nb29": [3.13, 6.5, 1.33], "O30": [2.05, 3.79, 3.42], "O32": [6.56, 7.05, 6.6], "O33": [5.22, 2.5, 9.39], "O34": [2.97, 4.07, 9.21], "O38": [1.25, 2.01, 9.81], "O39": [4.1, 1.51, 4.21], "O41": [-0.7, 11.67, 8.7], "O42": [7.48, 3.86, 8.67], "O44": [9.14, 8.4, 9.35], "O45": [6.48, 5.71, 10.42], "O47": [3.0, 4.06, 6.53], "O48": [1.24, 11.03, 4.77], "O49": [2.72, 4.7, 1.06], "O50": [3.07, 7.5, 10.26], "O51": [10.84, 7.31, 4.85], "O52": [7.26, 10.43, 3.5], "O53": [5.66, 1.3, 2.13], "O55": [3.27, 9.15, 5.12], "O57": [0.13, 9.01, 2.36], "O59": [10.1, 10.46, 4.09], "O60": [1.29, 9.38, 7.76], "O61": [5.3, 2.4, 6.62], "O62": [1.81, 9.36, -0.65], "O63": [8.48, 4.79, 1.43], "O67": [9.1, 9.54, 1.83], "O71": [7.51, 0.11, 0.9], "O73": [1.05, 5.54, 5.19], "O74": [6.45, 7.98, 8.96], "O75": [4.46, 4.09, 4.27], "O76": [5.19, 10.9, 4.61], "O77": [10.11, 2.51, 8.71], "O78": [8.37, 6.1, 8.14], "O79": [8.66, 5.86, 5.37], "O81": [2.16, 6.16, 7.95], "O82": [5.74, 3.89, 1.88], "O83": [7.82, 0.37, 5.12], "O84": [1.65, 1.76, 5.44], "O86": [4.65, 10.04, 9.64], "O87": [5.89, 8.4, 4.61], "O88": [6.61, 5.96, 3.34], "O89": [10.05, 5.0, 10.07], "O90": [3.43, 11.01, 2.88], "O92": [10.5, 4.93, 7.11], "O93": [2.88, 2.16, 0.77], "O94": [4.82, 5.41, 8.03], "O95": [3.75, 8.25, 7.72], "O96": [9.18, 1.26, 2.95], "O97": [2.9, 6.3, 3.23], "O99": [4.93, 6.51, 1.29], "O100": [3.89, 6.44, 5.63], "O101": [10.15, 0.3, 0.19], "O102": [10.75, 9.61, 10.76], "O103": [10.12, 8.65, 7.23], "O104": [5.63, 9.68, 6.87], "Si105": [3.26, 4.94, 7.88]}}], "notes_on_the_results": {"warnings": ["A later check found that this learned potential's quench tends to leave Nb₂O₅ too open. We haven't tested how that affects the defects."]}}